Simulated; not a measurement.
{"formula": "Nb2RuPd", "space_group": "P4/mmm", "property": "Mössbauer parameters", "of": {"nucleus": "99Ru"}, "method": {"name": "r²SCAN", "program": "dft", "known_error": "In our tests its isomer shifts missed 11 measured ones by 0.06 mm/s on average, of a range of 1.9."}, "notes": ["The parameters are for atoms at rest. Velocities are for the γ ray of 89.4 keV. The coupling is eQVzz, for the excited level's tabulated quadrupole moment Q of +231 mb (Stone, IAEA, INDC(NDS)-0833, 2021).", "The isomer shift is against Ru metal, from the density at the nucleus by a straight line that is fitted to the measured shifts of 11 sites. Four of those are complex ions, which we calculated in salts of our own choice. We haven't compared this nucleus's calculated couplings with measured ones."], "structure": {"cell": {"a": 4.057, "c": 3.855}, "sites": [["Nb", "2e", 0, 0.5, 0.5], ["Ru", "1a", 0, 0, 0], ["Pd", "1c", 0.5, 0.5, 0]], "relaxed_in": "r²SCAN", "starting_structure": "a calculated one from the Alexandria database"}, "values": {"sites": {"Ru": {"isomer_shift_mm_per_s": 0.02, "quadrupole_coupling_mm_per_s": 0.17, "Vzz_1e21_V_per_m2": 2.18, "asymmetry": 0, "Vzz_axis": "along c"}}}, "ground_state": {"method": "r²SCAN", "program": "dft", "energy_above_hull_meV_per_atom": 111, "magnetic_order": "none"}, "notes_on_the_results": {"notes": ["By Löwdin's projections, Ru's d orbitals hold 7.35 electrons, and dxy + dx²−y² − (dxz + dyz)/2 − dz² is −0.02, with z along the axis of Vzz. These counts move charge from anions to cations, so they compare only between sites with like neighbours, and to about 0.03 electron. A positive imbalance makes Vzz more positive, but uneven p orbitals, which aren't counted, often outweigh it."]}, "run_times": {"this_property": ["r²SCAN single point with electric field gradients (4 atoms, 15,680 k-points): 7 s on 16 vCPUs (AMD EPYC).", "r²SCAN single point with electric field gradients (4 atoms, 5,880 k-points): 37 s on 4 vCPUs (Intel Xeon).", "r²SCAN single point (4 atoms, 3,072 k-points): 33 s on 4 vCPUs (Intel Xeon).", "Together these used 6.5 vCPU-minutes."]}}